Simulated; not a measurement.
{"formula": "CsNaSrCl4", "space_group": "P2_1/m", "property": "band gap", "method": {"name": "HSE06, without phonons or spin–orbit coupling, but for the values that name the coupling", "program": "dft"}, "structure": {"cell": {"a": 7.3, "b": 7.051, "c": 8.835, "beta": 100.38}, "sites": [["Cs", "2e", 0.1645, 0.25, 0.0694], ["Na", "2e", 0.3748, 0.25, 0.6992], ["Sr", "2e", 0.8193, 0.25, 0.5445], ["Cl", "2e", 0.4279, 0.25, 0.4166], ["Cl", "2e", 0.7141, 0.25, 0.8496], ["Cl", "4f", 0.1087, -0.003, 0.7045]], "relaxed_in": "r²SCAN+rVV10", "starting_structure": "a calculated one from the Alexandria database"}, "values": {"band_gap_eV": 6.12, "gap_type": "direct", "valence_top_at": "Γ", "conduction_bottom_at": "Γ", "least_direct_gap_eV": 6.12, "band_gap_with_spin_orbit_eV": 6.11}, "ground_state": {"method": "r²SCAN+rVV10", "program": "dft", "energy_above_hull_meV_per_atom": 92, "band_gap_eV": 5.39, "magnetic_order": "none"}, "notes_on_the_results": {"notes": ["The gap with spin–orbit coupling is HSE06's, less the 0.01 eV that the coupling takes from the gap in r²SCAN on this structure."], "on_the_method": {"known_error": "In our tests on 19 halides to which it gave over 6 eV, HSE06 was 2 eV narrower than the measured gap on average."}}, "run_times": {"this_property": ["HSE06 single point with band energies (14 atoms, 18 k-points, bands at 6 k-points): 23 s on 16 vCPUs (Intel Xeon).", "r²SCAN single point (14 atoms, 24 k-points): 11 s on 4 vCPUs (Intel Xeon).", "r²SCAN single point (14 atoms, 90 k-points): 5 s on 16 vCPUs (AMD EPYC).", "r²SCAN single point with band energies (14 atoms, 24 k-points, bands at 73 k-points): 11 s on 16 vCPUs (Intel Xeon).", "r²SCAN single point with band energies (14 atoms, 24 k-points, bands at 5 k-points): 14 s on 4 vCPUs (Intel Xeon).", "r²SCAN+SOC single point with band energies (14 atoms, 24 k-points, with a search for the band edges over many further k-points): 16 s on 16 vCPUs (Intel Xeon).", "Together these used 16 vCPU-minutes.", "Of these, the runs added for a study of the band edges with spin–orbit coupling (methods run: r²SCAN, r²SCAN+SOC) used 10 vCPU-minutes.", "A calculation may also rest on runs that weren't added for it."]}}